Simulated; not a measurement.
{"formula": "RuGa2", "space_group": "Fddd", "property": "point defect", "of": {"defect": "Ga vacancy"}, "method": {"name": "r²SCAN supercell at one k-point, searched from several starting structures in PBEsol, corrected for its size, and set against HSE06's band edges", "program": "VASP 6.6.1, with our DFT code for the band edges and the permittivity, and pydefect 0.10.1 for the correction", "known_error": "This sort of defect wasn't checked systematically, but donors' levels deeper than 0.1 eV were 0.4 eV from measured ones on average, and anion vacancies' 0.6 eV; formation energies were 0.5 eV off for Schottky and Frenkel pairs, nearly all in halides, and a like calculation of neutral oxygen vacancies was 0.8 eV off."}, "notes": ["Charges from +3 to −3 were calculated, in a supercell of 48 atoms whose images lie 9.5 Å apart. There, at one mean-value k-point, away from Γ, VASP relaxed ten defect structures with PBEsol, and then, with r²SCAN, the best at each charge that the defect held. A relaxation stops, often at its first step in the second functional, once it is predicted to gain under 4 meV more in the first or 8 meV in the second, and that gain is counted. One that runs out of steps may have up to 50 meV left. The size correction (after Kumagai and Oba) uses a static permittivity of 39 to 95 by axis.", "This method can miss carriers that trap themselves on low-spin Co in its oxides, so it may miss one on Ru here, and a shallow level may in truth be deep.", "The remaining notes are on the crystal's structure and ground state.", "In an intermetallic compound, boride, carbide or silicide of a transition metal, the gap in r²SCAN can be too wide as well as too narrow."], "values": {"host_band_gap_eV": 0.58, "stable_charges": [0, -1, -2, -3], "transition_levels": [{"charges": "0/-1", "above_valence_band_eV": 0.0, "below_conduction_band_eV": 0.58, "kind": "shallow acceptor"}, {"charges": "-1/-2", "above_valence_band_eV": 0.0, "below_conduction_band_eV": 0.58, "kind": "shallow acceptor"}, {"charges": "-2/-3", "above_valence_band_eV": 0.01, "below_conduction_band_eV": 0.58, "kind": "shallow acceptor"}], "formation_energy_with_fermi_level_at_valence_band_top_eV": {"0": 1.01, "-1": 1.01, "-2": 1.01, "-3": 1.02}, "formation_energy_with_fermi_level_in_mid_gap_eV": 0.15, "growth_for_these_energies": {"favours_the_defect": "most", "chemical_potentials_from_elements_at_0_K_eV": {"Ga": -0.66}, "in_equilibrium_with": ["elemental Ru"]}, "opposite_growth": {"chemical_potentials_from_elements_at_0_K_eV": {"Ga": -0.27}, "in_equilibrium_with": ["solid RuGa₃ from the Materials Project"], "adds_to_formation_energy_eV": 0.38}}, "structure": {"origin_choice": 2, "cell": {"a": 4.726, "b": 8.186, "c": 8.682}, "sites": [["Ru", "8a", 0.125, 0.125, 0.125], ["Ga", "16f", 0.125, 0.4556, 0.125]], "relaxed_in": "r²SCAN", "starting_structure": "a calculated one from the Materials Project"}, "ground_state": {"method": "r²SCAN", "program": "our DFT code", "energy_above_hull_meV_per_atom": 0, "magnetic_order": "none"}, "notes_on_the_results": {"notes": ["Aligned by the mean electrostatic potential, HSE06's valence-band top lies 0.12 eV below r²SCAN's, and its conduction-band bottom 0.19 eV above r²SCAN's, whose gap is 0.28 eV with the supercell's settings. Unless it is said below, a deep level stays put while those edges move, so its depth changes by that edge's shift.", "The level (0/−1) is shallow: no deeper state of its hole was found by a search that began in PBEsol, and a hydrogen-like model with a calculated band mass of 0.21 free-electron masses binds it by under 0.01 eV. The level (−1/−2) is shallow: no deeper state of its hole was found by a search that began in PBEsol, and a hydrogen-like model with a calculated band mass of 0.21 free-electron masses binds it by under 0.01 eV. The level (−2/−3) is shallow: no deeper state of its hole was found by a search that began in PBEsol, and a hydrogen-like model with a calculated band mass of 0.21 free-electron masses binds it by under 0.01 eV.", "At a charge of −3, its 5 nearest Ru (at first 2.56 to 2.74 Å away) move about 0.1 Å outwards, and its 5 nearest Ga (at first 2.58 to 2.77 Å away) move by 0.1 to 0.4 Å inwards.", "With the Fermi level less than 0.24 eV below the conduction-band bottom its energy is below zero, so it would form until it had pushed the Fermi level back."]}, "run_times": {"this_property": ["Our DFT code, r²SCAN single point (6 atoms, 5×5×5 k-mesh): 5 s on 4 vCPUs (AMD EPYC).", "Our DFT code, HSE06 single point with band energies (6 atoms, 6×6×6 k-mesh, bands at 5 k-points): 66 s on 16 vCPUs (AMD EPYC).", "Our DFT code, r²SCAN single point with band energies (6 atoms, 6×6×6 k-mesh, bands at 4 k-points): 6 s on 4 vCPUs (AMD EPYC).", "Our DFT code, r²SCAN DFPT Γ-point phonons, permittivity and Born charges with their ground state (6 atoms, 256 k-points, 11×11×11 k-mesh for the density and further k-points of its own for the field's response): 62 s on 16 vCPUs (AMD EPYC).", "pydefect, finite-size charge corrections, 11 runs: 2 to 4 s each on 4 vCPUs, summing to 27 s.", "Its runs, timed or not, include those on the perfect crystal, and any on an element, but not those behind its hull of competing phases."]}}